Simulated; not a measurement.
{"formula": "TaGaAl2", "space_group": "I4/mmm", "property": "Bader charges", "method": {"name": "r²SCAN, with Bader's analysis of the density", "program": "our DFT code", "known_error": "In our tests on over 100 crystals, our DFT code's and VASP's mean charges of an element differed by 0.01 e in the median, and by about 0.3 e at most, in perchlorates, where our DFT code's match a calculation with all the electrons."}, "notes": ["A Bader charge is not an oxidation state: in a salt it's usually smaller, and in an alloy it also counts how the atoms share the space.", "Our own script averages the atoms' charges, and gives any maximum of the density on a bond between two like atoms of a non-metal or metalloid to those atoms.", "Electrons between the atoms, as in an electride, count as an atom's unless the density has a maximum there.", "The values leave out spin–orbit coupling."], "values": {"mean_charges_e": {"Ta": -0.39, "Ga": -0.65, "Al": 0.52}, "mean_basin_volumes_Å3": {"Ta": 20.6, "Ga": 16.9, "Al": 12.5}}, "structure": {"cell": {"a": 3.815, "c": 8.59}, "sites": [["Ta", "2a", 0, 0, 0], ["Ga", "2b", 0, 0, 0.5], ["Al", "4d", 0, 0.5, 0.25]], "relaxed_in": "r²SCAN", "starting_structure": "a calculated one from the Open Quantum Materials Database"}, "ground_state": {"method": "r²SCAN", "program": "our DFT code", "energy_above_hull_meV_per_atom": 0, "magnetic_order": "none"}, "run_times": {"this_property": ["Our DFT code, r²SCAN single point with Bader charges (4 atoms, 3,888 k-points): 19 s on 4 vCPUs (AMD EPYC)."]}}